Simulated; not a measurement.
{"formula": "Cu2AuZn3", "space_group": "Cmmm", "property": "optical response and colour of a metal", "method": {"name": "r²SCAN", "program": "dft", "known_error": "In our tests on 21 metals, its reflectance near 633 nm missed the measured one by 4 percentage points in the median, but by 19 to 28 in copper, TiN and AuAl₂, and in an earlier test by 38 in VN."}, "notes": ["The spectrum is that of independent particles, without local fields or spin–orbit coupling. The free electrons' damping isn't calculated, but taken as 0.1 eV. The transitions between bands are smeared by 0.1 eV, and their lifetimes, which would smooth peaks and dips, are left out.", "A reflectance is a flat surface's at normal incidence, and the colour is that of its mirror reflection in daylight. They and ε are means over polarisations. The film is free-standing and has that mean ε, and the sunlight is AM1.5G. The sphere is far smaller than the wavelength, and a value for a range is a mean over photon energy.", "r²SCAN puts the filled d bands of Cu too high, so any transitions from them begin too low, in a true metal by some tenths of an eV.", "The lowest plasmon is taken as the first energy at which ε₁ rises through zero with an ε₂ under 2, or under 5 if that zero is sharp. The strongest peak of energy loss can lie far higher. Over 8 eV ε₁ often grazes zero, so the plasmon can be many eV wide, and another zero could have counted. Its energy hasn't been tested against measurement."], "values": {"unscreened_plasma_energy_of_free_electrons_eV": 8.81, "least_unscreened_plasma_energy_over_polarisations_eV": 8.65, "polarisation_of_plasmon_and_onset": "none, as they are those of the mean ε", "lowest_plasmon_eV": 11.4, "interband_onset_eV": null, "reflectance_percent": {"450 nm": 59, "550 nm": 67, "633 nm": 73, "650 nm": 76}, "permittivity_at_633_nm": {"ε1": -12, "ε2": 9.3}, "interband_ε2": {"0.5 eV": 76, "0.75 eV": 22, "1 eV": 8.3, "1.25 eV": 4.3, "1.5 eV": 4.1, "2 eV": 9.0, "3 eV": 9.2, "5 eV": 4.9}, "plasmonic_quality_−ε1/ε2_at_633_nm": 1.3, "colour_CIELAB": {"L*": 86, "a*": 1, "b*": 7, "C*": 7}, "sunlight_absorbed_by_an_opaque_piece_percent": 19, "daylight_through_a_10_nm_film_percent": 33, "width_of_hyperbolic_range_eV": 0.0, "absorption_of_a_small_sphere_in_water_um2_per_um3": {"400 to 700 nm": 21, "700 to 1350 nm": 1.3}, "mean_interband_ε2_from_800_to_2500_nm": 16}, "structure": {"cell": {"a": 3.918, "b": 11.731, "c": 3.545}, "sites": [["Cu", "4i", 0, 0.3294, 0], ["Au", "2a", 0, 0, 0], ["Zn", "2c", 0.5, 0, 0.5], ["Zn", "4j", 0, 0.1739, 0.5]], "relaxed_in": "r²SCAN", "starting_structure": "a calculated one from the Alexandria database"}, "ground_state": {"method": "r²SCAN", "program": "dft", "energy_above_hull_meV_per_atom": 12, "magnetic_order": "none"}, "notes_on_the_results": {"notes": ["The free electrons' plasma energy is 8.81 eV (9.0 along a, 8.6 along b and 8.8 along c). With the transitions between bands, the lowest plasmon lies at 11.40 eV, where the mean ε₁ rises through zero and ε₂, with the free electrons' part, is 1.7.", "Up to 8 eV, the mean ε₂ of the transitions between bands has a local peak of 10 at 2.2 eV. It is already over 1 at 0.3 eV, the lowest energy that is looked at, so no onset is given. A clear window, in which it stays under 1 just above the plasmon, is looked for only where the plasmon lies under 5 eV.", "At 633 nm, depending on the polarisation, it reflects 76% along a, 72% along b and 71% along c, a contrast of 5 points.", "The absorption of a small sphere of it in water has no strong, clear peak between 0.5 and 5 eV, but rises to 107 μm² per μm³ by 5 eV. The sphere's plasmon needs ε₁ near −3.5 and a small ε₂."]}, "run_times": {"this_property": ["r²SCAN single point with independent-particle optics (6 atoms, 720 k-points, 360-point k-mesh for the optics, 75 bands, k·p interpolation between the k-points): 54 s on 4 vCPUs (AMD EPYC)."]}}